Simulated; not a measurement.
{"material": "amorphous SiO₂/largely crystalline HfO₂ with an oxide layer of 75% Sn and 25% Al", "family": "dipole layers between amorphous silica and largely crystalline hafnia", "design": {"dopant": "Sn", "codopant": "Al", "share": 25}, "added_cations_1e14_per_cm2": {"Al": 1.81, "Sn": 5.44}, "method": "Learned potentials made this structure. NEP89 quenched the two films, and PET-MAD relaxed them, and then, with every mass set to 25 u, melted the middle of the stack at 5000 K, held it at 3200 K for 4.5 ps, cooled it to 1400 K in 9 ps and then to 100 K, and relaxed it. r²SCAN at 500 eV (PAW, Γ point, dipole correction) then relaxed it for up to 12 steps, towards 0.12 eV/Å. Atoms tagged 0 stayed where the potentials put them, and those tagged 2 moved as one body. The undoped stacks' and crystalline oxides' values were calculated beforehand in the DFT code, with the same PAW files. A threshold shift is the vacuum step of a blank, which is the same stack with a layer of HfO₂, less this stack's.", "check_against_measurements": "This method missed its check: for six elements, differences between mean shifts were 0.32 V off, where 0.25 was allowed and predicting no change gives 0.44. That supports a large change's direction, and not its size. The other quantities are unchecked. Measured with Al alone, in other stacks: +40 mV for each 10¹⁴/cm² (Suarez-Segovia et al., IEEE Electron Device Letters), and +0.12 V for 0.56 nm of its oxide (Zheng et al., IEEE Transactions on Electron Devices, 2022). No measured shift was compared for Sn.", "limits": "There is no silicon channel, gate metal or fixed charge, and the layer was put at the interface by hand. The potentials have no explicit long-range electrostatics. PET-MAD's energies favour large dipoles more than r²SCAN's do, so it probably exaggerates differences between layers. The slab's free faces can set its gap. The melt's height is fixed by an assumed volume for each oxide, which the added thickness mostly repeats.", "note": "This is one small glass. Its step scatters from glass to glass by 0.6 to 1.2 V, depending on the layer, so only the mean of many is a prediction. A state's shares are as the DFT code divides it among the atoms, and another division would give other shares.", "zero_of_the_shifts": "The blank only adds HfO₂ to HfO₂, which should shift nothing, yet its vacuum step lies 0.26 ± 0.05 V from that of the stack with no layer, for an unknown cause. So the zero of these shifts is unsure by about that much, and those from the blank were mostly more negative than the measured ones.", "threshold_shift_of_all_cells_V": {"mean": 0.015, "standard_error": 0.067, "cells": 117, "mean_from_the_stack_with_no_layer": 0.282}, "r2SCAN": {"vacuum_step_hafnia_less_silica_eV": -1.485, "slab_gap_eV": 2.347, "highest_filled_state_shares": {"Si": 0.0, "O": 0.95, "Hf": 0.05, "Al": 0.0, "Sn": 0.0}, "lowest_empty_state_shares": {"Si": 0.02, "O": 0.59, "Hf": 0.02, "Al": 0.01, "Sn": 0.37}, "threshold_shift_V": -0.916, "largest_force_left_eV_per_angstrom": 0.113, "dopants": {"Al": {"effective_coordination_number": 4.3, "oxygen_bond_angstrom": 1.795, "share_of_its_oxygens_on_Si": 0.22, "share_of_its_oxygens_on_Hf": 0.44}, "Sn": {"effective_coordination_number": 4.37, "oxygen_bond_angstrom": 1.996, "share_of_its_oxygens_on_Si": 0.4, "share_of_its_oxygens_on_Hf": 0.35}}, "Si_O_Si_bridges": 42, "oxygens_on_one_Si": 12, "O_O_bonds": 0}, "structure_from_the_learned_potentials": {"cell_angstrom": [10.5, 10.5, 29.0], "elements": "Si O O O O O Si Si Si O O Si O O O O Si O Si O O Si Si O O O Si O O Si O O Si Si O Si O Si O O Si Si Si O O O O O Si O O O O O O O O O Si O O O Si O Si O Si O O O Si O Hf Hf Hf O O O O O O O O O O O O Hf Hf Hf O O Hf Hf Hf O Hf Hf O Hf Hf O O O O O Hf O O O Hf Hf O Hf O O O Hf O Hf O O O O O O O O Hf O O O O O O Hf Hf Hf O Hf O O O O Al O O Sn O O Sn O O Sn Al O O Sn O O Sn Sn O O O O O", "tags": "11100010111010010101100000010100011110001100100101010010101101101001010122221122211221111112112221212121112211112111221221111222221221212221112211111111111111111111111", "positions_angstrom": [[9.681, 6.453, 12.088], [8.93, 4.964, 9.75], [5.164, 9.78, 10.137], [1.648, 9.165, 5.549], [3.771, 7.743, 5.171], [7.476, 1.032, 5.812], [3.894, 4.003, 12.331], [8.667, 5.42, 8.226], [8.064, 4.413, 11.022], [0.8, 2.949, 11.2], [6.589, 4.128, 10.422], [5.131, 8.196, 5.958], [6.357, 7.214, 14.286], [7.151, 5.95, 8.106], [3.136, 3.356, 7.115], [6.478, 7.539, 10.582], [9.757, 3.975, 6.203], [8.301, 5.546, 12.166], [4.71, 3.02, 7.087], [4.522, 2.927, 11.281], [1.751, 4.391, 9.256], [0.182, 9.459, 6.165], [2.316, 7.725, 5.868], [6.136, 0.165, 7.835], [9.752, 8.157, 5.828], [8.655, 4.036, 7.392], [6.038, 0.501, 6.275], [2.325, 0.812, 11.573], [9.465, 2.635, 5.398], [1.349, 4.448, 10.831], [4.958, 1.707, 6.149], [1.26, 6.576, 5.448], [10.224, 6.617, 6.013], [5.028, 8.298, 10.779], [3.077, 3.093, 13.506], [5.686, 2.817, 10.134], [6.494, 9.594, 14.728], [5.891, 5.716, 7.117], [1.317, 1.88, 8.416], [0.708, 3.971, 6.92], [6.424, 0.022, 9.429], [1.345, 9.819, 15.709], [0.189, 0.71, 8.575], [9.818, 6.382, 7.584], [7.445, 9.038, 12.436], [0.458, 9.828, 7.741], [9.933, 0.17, 5.45], [6.547, 1.45, 10.197], [9.016, 1.282, 6.166], [2.716, 4.814, 11.609], [6.062, 6.858, 5.943], [0.089, 0.485, 10.141], [9.345, 1.273, 7.786], [4.539, 5.926, 8.008], [3.831, 7.584, 9.912], [2.402, 7.455, 7.478], [9.221, 7.7, 11.093], [9.585, 5.311, 5.275], [0.797, 1.3, 11.349], [4.894, 5.054, 12.999], [4.741, 8.423, 7.529], [4.887, 8.467, 12.428], [6.228, 8.584, 13.418], [5.104, 2.772, 8.631], [7.803, 8.464, 10.945], [5.697, 9.625, 5.452], [1.774, 3.389, 7.985], [0.347, 5.606, 11.317], [5.662, 4.224, 6.517], [8.514, 3.042, 11.742], [3.788, 7.325, 8.285], [7.77, 9.648, 9.812], [4.394, 4.478, 23.389], [7.894, 9.73, 23.407], [6.144, 1.813, 22.292], [7.894, 0.698, 22.014], [6.286, 9.777, 20.012], [7.965, 9.744, 17.712], [6.145, 8.436, 23.776], [4.395, 3.224, 21.804], [7.898, 8.479, 21.822], [6.08, 4.481, 20.074], [1.231, 10.178, 18.913], [6.142, 5.625, 23.821], [6.14, 0.379, 23.828], [3.445, 5.378, 15.679], [6.103, 1.97, 20.096], [7.096, 8.179, 16.426], [4.496, 8.429, 19.604], [6.047, 0.424, 18.365], [6.13, 7.204, 20.16], [4.394, 0.697, 22.007], [9.493, 6.168, 18.151], [0.928, 3.22, 19.666], [4.393, 9.732, 23.404], [0.893, 0.698, 22.008], [0.894, 4.479, 23.394], [7.792, 3.154, 19.644], [4.396, 8.477, 21.82], [4.411, 3.346, 19.653], [7.892, 4.477, 23.392], [0.965, 7.135, 18.181], [2.644, 0.382, 23.825], [5.629, 3.419, 15.163], [5.644, 8.894, 17.581], [0.97, 5.46, 16.195], [2.645, 7.067, 22.301], [9.64, 3.186, 23.767], [9.625, 2.179, 20.148], [0.779, 2.031, 18.062], [6.14, 5.79, 18.526], [0.831, 8.47, 19.734], [9.647, 8.438, 23.777], [7.872, 8.655, 19.698], [10.387, 4.725, 19.126], [9.524, 9.784, 19.781], [7.894, 5.953, 22.009], [9.643, 1.816, 22.296], [4.201, 6.77, 18.332], [9.645, 7.069, 22.302], [2.646, 5.626, 23.822], [2.649, 7.698, 20.221], [9.584, 7.233, 20.041], [2.671, 10.136, 16.588], [2.678, 2.116, 20.156], [2.645, 3.186, 23.76], [0.889, 3.225, 21.81], [9.645, 0.381, 23.829], [2.644, 1.815, 22.29], [7.893, 3.226, 21.807], [10.495, 10.395, 16.452], [9.644, 5.626, 23.822], [0.895, 5.95, 22.008], [1.214, 8.253, 15.395], [0.894, 8.476, 21.82], [9.708, 0.556, 18.196], [0.894, 9.732, 23.403], [6.144, 7.068, 22.3], [6.143, 3.184, 23.761], [2.602, 0.897, 18.066], [7.965, 4.714, 18.328], [9.163, 7.08, 16.265], [4.395, 5.951, 22.003], [2.644, 8.438, 23.774], [4.762, 2.832, 16.644], [10.363, 0.971, 12.61], [5.045, 4.204, 17.775], [6.376, 1.225, 14.631], [2.966, 2.594, 16.265], [5.014, 0.872, 13.269], [3.094, 1.019, 13.356], [6.258, 6.248, 16.486], [0.283, 3.642, 14.254], [5.386, 5.423, 14.895], [0.093, 6.95, 15.24], [5.665, 1.205, 16.415], [7.885, 1.678, 18.266], [2.533, 5.944, 17.629], [4.421, 1.922, 18.216], [2.618, 4.422, 18.974], [1.986, 3.936, 15.188], [9.483, 2.515, 13.353], [3.963, 10.219, 19.051], [10.163, 6.796, 13.56], [1.683, 0.183, 14.338], [7.706, 7.234, 18.25], [8.207, 1.801, 14.615]]}, "structure_after_r2SCAN": {"cell_angstrom": [10.5, 10.5, 29.0], "elements": "Si O O O O O Si Si Si O O Si O O O O Si O Si O O Si Si O O O Si O O Si O O Si Si O Si O Si O O Si Si Si O O O O O Si O O O O O O O O O Si O O O Si O Si O Si O O O Si O Hf Hf Hf O O O O O O O O O O O O Hf Hf Hf O O Hf Hf Hf O Hf Hf O Hf Hf O O O O O Hf O O O Hf Hf O Hf O O O Hf O Hf O O O O O O O O Hf O O O O O O Hf Hf Hf O Hf O O O O Al O O Sn O O Sn O O Sn Al O O Sn O O Sn Sn O O O O O", "tags": "11100010111010010101100000010100011110001100100101010010101101101001010122221122211221111112112221212121112211112111221221111222221221212221112211111111111111111111111", "positions_angstrom": [[9.656, 6.426, 12.03], [8.923, 4.943, 9.738], [5.155, 9.782, 10.121], [1.648, 9.165, 5.549], [3.771, 7.743, 5.171], [7.476, 1.032, 5.812], [3.871, 3.946, 12.295], [8.667, 5.42, 8.226], [8.04, 4.398, 10.995], [0.785, 2.93, 11.176], [6.562, 4.125, 10.408], [5.131, 8.196, 5.958], [6.246, 7.188, 14.294], [7.151, 5.95, 8.106], [3.136, 3.356, 7.115], [6.448, 7.526, 10.512], [9.757, 3.975, 6.203], [8.268, 5.534, 12.135], [4.71, 3.02, 7.087], [4.505, 2.88, 11.251], [1.76, 4.39, 9.25], [0.182, 9.459, 6.165], [2.316, 7.725, 5.868], [6.136, 0.165, 7.835], [9.752, 8.157, 5.828], [8.655, 4.036, 7.392], [6.038, 0.501, 6.275], [2.306, 0.792, 11.552], [9.465, 2.635, 5.398], [1.343, 4.424, 10.818], [4.958, 1.707, 6.149], [1.26, 6.576, 5.448], [10.224, 6.617, 6.013], [5.01, 8.294, 10.744], [3.034, 3.042, 13.45], [5.683, 2.8, 10.124], [6.492, 9.566, 14.662], [5.891, 5.716, 7.117], [1.317, 1.88, 8.416], [0.708, 3.971, 6.92], [6.424, 0.017, 9.423], [1.265, 9.729, 15.623], [0.189, 0.71, 8.575], [9.818, 6.382, 7.584], [7.44, 8.929, 12.41], [0.458, 9.828, 7.741], [9.933, 0.17, 5.45], [6.556, 1.442, 10.193], [9.016, 1.282, 6.166], [2.706, 4.794, 11.601], [6.062, 6.858, 5.943], [0.071, 0.466, 10.133], [9.345, 1.273, 7.786], [4.539, 5.926, 8.008], [3.799, 7.589, 9.903], [2.402, 7.455, 7.478], [9.202, 7.651, 11.012], [9.585, 5.311, 5.275], [0.782, 1.283, 11.336], [4.906, 4.972, 12.958], [4.741, 8.423, 7.529], [4.866, 8.443, 12.388], [6.194, 8.54, 13.382], [5.104, 2.772, 8.631], [7.785, 8.42, 10.896], [5.697, 9.625, 5.452], [1.774, 3.389, 7.985], [0.333, 5.573, 11.289], [5.662, 4.224, 6.517], [8.489, 3.022, 11.702], [3.788, 7.325, 8.285], [7.764, 9.637, 9.801], [4.268, 4.319, 23.283], [7.768, 9.572, 23.301], [6.017, 1.655, 22.186], [7.768, 0.54, 21.909], [6.163, 9.63, 19.907], [7.87, 9.608, 17.621], [6.019, 8.277, 23.67], [4.268, 3.066, 21.698], [7.771, 8.321, 21.716], [5.957, 4.338, 19.995], [1.101, 10.073, 18.848], [6.015, 5.467, 23.716], [6.014, 0.221, 23.722], [3.389, 5.285, 15.599], [5.969, 1.816, 19.992], [7.013, 8.058, 16.336], [4.378, 8.286, 19.508], [5.916, 0.282, 18.271], [6.017, 7.063, 20.058], [4.268, 0.539, 21.901], [9.392, 6.045, 18.058], [0.813, 3.085, 19.562], [4.267, 9.574, 23.298], [0.767, 0.54, 21.902], [0.767, 4.321, 23.288], [7.658, 2.996, 19.553], [4.27, 8.319, 21.715], [4.296, 3.199, 19.556], [7.766, 4.319, 23.287], [0.856, 7.056, 18.062], [2.517, 0.223, 23.719], [5.559, 3.288, 15.09], [5.542, 8.741, 17.472], [0.912, 5.388, 16.107], [2.519, 6.909, 22.195], [9.514, 3.027, 23.662], [9.508, 2.043, 20.025], [0.667, 1.92, 17.946], [6.055, 5.64, 18.449], [0.71, 8.348, 19.646], [9.52, 8.28, 23.672], [7.754, 8.519, 19.606], [10.366, 4.626, 18.97], [9.407, 9.646, 19.697], [7.768, 5.795, 21.903], [9.517, 1.658, 22.19], [4.105, 6.627, 18.223], [9.519, 6.91, 22.196], [2.519, 5.468, 23.716], [2.524, 7.547, 20.105], [9.476, 7.09, 19.936], [2.591, 10.027, 16.505], [2.557, 1.976, 20.043], [2.519, 3.028, 23.654], [0.763, 3.067, 21.704], [9.518, 0.223, 23.723], [2.518, 1.656, 22.185], [7.767, 3.068, 21.701], [10.413, 10.284, 16.369], [9.517, 5.468, 23.716], [0.769, 5.792, 21.902], [1.163, 8.167, 15.298], [0.768, 8.318, 21.714], [9.598, 0.427, 18.119], [0.767, 9.574, 23.297], [6.018, 6.91, 22.195], [6.016, 3.025, 23.655], [2.48, 0.768, 17.988], [7.888, 4.583, 18.293], [9.089, 6.978, 16.182], [4.269, 5.792, 21.898], [2.518, 8.28, 23.668], [4.665, 2.69, 16.563], [10.332, 0.96, 12.589], [4.978, 4.045, 17.689], [6.33, 1.189, 14.57], [2.883, 2.464, 16.136], [4.964, 0.796, 13.222], [3.052, 0.96, 13.345], [6.242, 6.075, 16.409], [0.233, 3.624, 14.192], [5.322, 5.304, 14.855], [0.032, 6.88, 15.177], [5.577, 1.084, 16.331], [7.758, 1.542, 18.169], [2.413, 5.843, 17.572], [4.295, 1.779, 18.115], [2.528, 4.283, 18.861], [1.937, 3.867, 15.119], [9.434, 2.492, 13.316], [3.849, 10.071, 18.949], [10.125, 6.77, 13.499], [1.607, 0.118, 14.269], [7.601, 7.1, 18.158], [8.147, 1.8, 14.573]]}, "run_times": ["melt and quench of 2 cells with the learned potential PET-MAD, 64 runs (167 atoms): 3,048 to 6,376 s each on 4 vCPUs (AMD EPYC, Intel Xeon).", "r²SCAN relaxation, 128 runs (167 atoms): 121 to 1,069 s each on 16 vCPUs (AMD EPYC, Intel Xeon).", "HSE06 single point, 2 runs (167 atoms): 649 to 962 s each on 16 vCPUs (Intel Xeon)."]}